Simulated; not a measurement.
{"formula": "Ba2Mo3O10", "space_group": "C2/m", "property": "band gap and magnetic moments under pressure", "method": {"name": "r²SCAN+U (U = 2.7 eV on Mo), from cells of slightly less and more volume with the shape and atoms relaxed, at 0 K", "program": "dft", "known_error": "In our tests of r²SCAN on nine mostly stiff crystals without moments, the gap's dE/d ln V was on average 1.0 eV from the measured one and its dE/dP 7 meV per GPa, though a soft crystal's error per GPa can be many times that, and those tests say nothing of a magnet's slopes."}, "notes": ["The remaining notes are on the crystal's structure and ground state.", "The gap in r²SCAN+U may be too narrow, but a U on Mo or W can also open a gap in a crystal that is really a metal.", "r²SCAN+U can choose the wrong magnetic order, or give one to a crystal that really has none.", "A U can give moments to a compound with one d electron that really has none, as it does the metal SrVO₃, and VO₂, whose ions really pair."], "caution": "Some of these results are doubtful; see the notes after them.", "values": {"gap_slope_with_pressure_meV_per_GPa": null, "gap_slope_with_log_volume_eV": null, "least_direct_gap_slope_with_log_volume_eV": null, "log_moment_slope_with_log_volume": 0.41, "hydrostatic_bulk_modulus_GPa": 100}, "structure": {"cell": {"a": 18.464, "b": 6.118, "c": 7.851, "beta": 113.03}, "sites": [["Ba", "4i", 0.1088, 0, 0.7203], ["Ba", "4i", 0.2106, 0, 0.3123], ["Mo", "4g", 0, 0.2384, 0], ["Mo", "4i", 0.3161, 0, 0.9856], ["Mo", "4i", 0.4215, 0, 0.5423], ["O", "4e", 0.25, 0.25, 0], ["O", "4h", 0, 0.2992, 0.5], ["O", "4i", 0.024, 0, 0.1807], ["O", "4i", 0.2735, 0, 0.7375], ["O", "4i", 0.3681, 0, 0.2473], ["O", "4i", 0.473, 0, 0.8014], ["O", "8j", 0.1027, 0.2672, 0.0194], ["O", "8j", 0.1427, 0.2744, 0.4819]], "relaxed_in": "r²SCAN+U (U = 2.7 eV on Mo)", "starting_structure": "a calculated one from the Alexandria database"}, "ground_state": {"method": "r²SCAN+U", "program": "dft", "energy_above_hull_meV_per_atom": 90, "band_gap_eV": 1.19, "magnetic_order": "antiferromagnetic"}, "notes_on_the_results": {"notes": ["With 2% less and more volume (steps of 0.02 in ln V), and the shape and atoms relaxed, in the same magnetic order, the pressure changes by +2.09 and −1.91 GPa, which is a bulk modulus of 100 GPa. Each 1% of volume changes a by 0.20%, b by 0.28% and c by 0.51%, and the angles too.", "The r²SCAN+U gap changes by −7 meV when squeezed and by +23 meV when stretched. Those make no single slope. The squeezed side alone gives a dE/d ln V of 0.35 eV and the stretched side 1.17, and neither counts as a result.", "The least direct gap changes by −6 meV when squeezed and by +22 meV when stretched. Those make no single slope. The squeezed side alone gives a dE/d ln V of 0.28 eV and the stretched side 1.11, and neither counts as a result.", "The integral of the spin density's size, which is 0.14 μB per atom, changes by −0.93% when squeezed and by +0.72% when stretched, so d ln m/d ln V is 0.41.", "The remaining notes are on the crystal's structure and ground state.", "A U works against bonds between atoms of Mo or W, and favours moments in their place. In this crystal, atoms of Mo or W have moments, and their polyhedra share edges or faces. Not all such neighbours really bond. But if these do, their moments, their couplings and the gap may be false, and a form with shorter bonds may be more stable. An oxide may also seem much more stable than it is: of 36 with such moments, the U lowered the energy above the hull in 28, and by over 100 meV per atom in 11."]}, "run_times": {"this_property": ["r²SCAN+U relaxation in a fixed cell, 11 runs (30 atoms, 96 k-points, spin-polarised): from 3.2 min (5 steps) to 6.2 min (9 steps) on 16 vCPUs (AMD EPYC), summing to 54 min.", "r²SCAN+U single point with band energies, 3 runs (30 atoms, 96 k-points, bands at 56 k-points, spin-polarised): 86 s to 2.0 min each on 16 vCPUs (AMD EPYC), summing to 5.0 min.", "Together these used 16 vCPU-hours."]}}